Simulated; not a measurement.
{"formula": "Ba3ScP3", "space_group": "P2_1/c", "property": "orbital make-up of the electronic states", "method": {"name": "r²SCAN+rVV10, with Löwdin's projections of the states", "program": "our DFT code", "known_error": "In our tests on 61 crystals, our DFT code and VASP agreed within 0.05 eV on a centre and 1 point on a share nine times in ten, but another choice of orbitals often changes a share by 10 to 60% of itself, and typically moves a centre by 0.1 eV, or by 0.3 for an early metal's d and 0.7 for a metal's p."}, "notes": ["Our DFT code projects the states on free atoms' orbitals, made orthogonal by Löwdin's method, and our own script averages over energy, so counts and shares are approximate.", "A shell's centre is the mean energy of the middle 80% of its filled states, over all its element's atoms, and its marks are the means around their 10% and 90% points. Its count includes its share of the bonds, so a formally empty shell has one too.", "Energies are from the valence-band top, and states are counted down to −17 eV. A shell may have gaps between its marks, so its centre is a mean and needn't be a level. Weight in a distant band can pull a mark far out, and the centre too.", "The shares of the highest filled and the lowest empty state are means over any states that are degenerate with them. Those within 0.3 eV can differ, since a flatter band nearby can outweigh that state.", "The rest of the states lies in shells that aren't named, such as most elements' outer s, or in no orbital, as between the atoms. Most metals' empty p shells aren't projected on, so their neighbours' counts and shares take in part of that weight.", "The empty d shell of Ba is projected on for the shares, and not for the counts.", "The d shells of Ba and Sc are wide enough to take in part of the neighbours' states, so their weight in the filled states can be too high.", "These states are calculated without spin–orbit coupling, which would split Ba 5p.", "The remaining notes are on the crystal's structure and ground state.", "The gap in r²SCAN+rVV10 is typically 20 to 30% too narrow, by our tests."], "caution": "The crystal's structure or ground state is in some doubt; see the notes after the results.", "structure": {"cell": {"a": 9.136, "b": 7.93, "c": 12.71, "beta": 95.85}, "sites": [["Ba", "4e", 0.0782, 0.1589, 0.1318], ["Ba", "4e", 0.3235, 0.7264, 0.7903], ["Ba", "4e", 0.3957, 0.2296, 0.9228], ["Sc", "4e", 0.1653, 0.5869, 0.0518], ["P", "4e", 0.0872, 0.0567, 0.3741], ["P", "4e", 0.2574, 0.6181, 0.5161], ["P", "4e", 0.3654, 0.0769, 0.6613]], "relaxed_in": "r²SCAN+rVV10", "starting_structure": "a calculated one from the Alexandria database"}, "values": {"filled_shells": {"Ba 5p": {"electrons_per_atom": 6.0, "centre_eV": -12.81, "lower_mark_eV": -13.1, "upper_mark_eV": -12.4}, "Sc 3d": {"electrons_per_atom": 1.8, "centre_eV": null, "lower_mark_eV": null, "upper_mark_eV": -0.4}, "P 3p": {"electrons_per_atom": 4.7, "centre_eV": -0.9, "lower_mark_eV": -1.9, "upper_mark_eV": -0.3}}, "shares_within_0.3_eV_of_the_valence_band_top_percent": {"P 3p": 76, "Ba 5d": 16, "Sc 3d": 4, "the rest": 4}, "shares_within_0.3_eV_of_the_conduction_band_bottom_percent": {"Ba 5d": 61, "Sc 3d": 30, "P 3p": 3, "the rest": 5}, "shares_of_the_highest_filled_state_percent": {"P 3p": 83, "Ba 5d": 10, "Sc 3d": 1, "the rest": 6}, "shares_of_the_lowest_empty_state_percent": {"Ba 5d": 63, "Sc 3d": 30, "P 3p": 3, "the rest": 4}}, "ground_state": {"method": "r²SCAN+rVV10", "program": "our DFT code", "energy_above_hull_meV_per_atom": 5, "magnetic_order": "none"}, "notes_on_the_results": {"notes": ["Part of Sc 3d lies far down, among the s bands, which pull its lower mark down to −6.1 eV, and can pull its centre too, which comes out at −1.24 eV, so neither is given as a value.", "The highest energy at which Ba 5p holds most of the states is −12.46 eV, and the next band begins 3.40 eV above that.", "The remaining notes are on the crystal's structure and ground state.", "The crystal lies 5 meV per atom above another structure of this formula, one built by analogy with a form of Ba₃InAs₃, in space group Pnma."]}, "run_times": {"this_property": ["Our DFT code, r²SCAN+rVV10 single point with density of states, 2 runs (28 atoms, 36 k-points, 210-point k-mesh for the density of states): 1.9 to 2.3 min each on 16 vCPUs (AMD EPYC).", "Of these, the runs added for the analysis of the shells (methods run: r²SCAN+rVV10) used 30 vCPU-minutes.", "Of these, the runs added for the analysis of the band edges (methods run: r²SCAN+rVV10) used 37 vCPU-minutes.", "A calculation may also rest on runs that weren't added for it."]}}